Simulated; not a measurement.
{"formula": "WRu2Pt4", "space_group": "C2/m", "property": "optical response and colour of a metal", "method": {"name": "r²SCAN", "program": "dft", "known_error": "In our tests on 21 metals, its reflectance near 633 nm missed the measured one by 4 percentage points in the median, but by 19 to 28 in copper, TiN and AuAl₂, and in an earlier test by 38 in VN."}, "notes": ["The spectrum is that of independent particles, without local fields or spin–orbit coupling. The free electrons' damping isn't calculated, but taken as 0.1 eV. The transitions between bands are smeared by 0.1 eV, and their lifetimes, which would smooth peaks and dips, are left out.", "A reflectance is a flat surface's at normal incidence, and the colour is that of its mirror reflection in daylight. They and ε are means over polarisations. The film is free-standing and has that mean ε, and the sunlight is AM1.5G. The sphere is far smaller than the wavelength, and a value for a range is a mean over photon energy.", "The lowest plasmon is taken as the first energy at which ε₁ rises through zero with an ε₂ under 2, or under 5 if that zero is sharp."], "values": {"unscreened_plasma_energy_of_free_electrons_eV": 4.92, "least_unscreened_plasma_energy_over_polarisations_eV": 4.51, "polarisation_of_plasmon_and_onset": "in the direction in which the crystal conducts best", "lowest_plasmon_eV": null, "interband_onset_eV": null, "reflectance_percent": {"450 nm": 68, "550 nm": 68, "633 nm": 70, "650 nm": 71}, "permittivity_at_633_nm": {"ε1": -14, "ε2": 34}, "interband_ε2": {"0.5 eV": 199, "0.75 eV": 119, "1 eV": 78, "1.25 eV": 57, "1.5 eV": 45, "2 eV": 34, "3 eV": 21, "5 eV": 7.2}, "plasmonic_quality_−ε1/ε2_at_633_nm": 0.4, "colour_CIELAB": {"L*": 86, "a*": 1, "b*": 1, "C*": 1}, "sunlight_absorbed_by_an_opaque_piece_percent": 26, "daylight_through_a_10_nm_film_percent": 12, "width_of_hyperbolic_range_eV": 0.0, "absorption_of_a_small_sphere_in_water_um2_per_um3": {"400 to 700 nm": 8.5, "700 to 1350 nm": 2.3}, "mean_interband_ε2_from_800_to_2500_nm": 90}, "structure": {"cell": {"a": 8.635, "b": 3.888, "c": 6.242, "beta": 98.96}, "sites": [["W", "2a", 0, 0, 0], ["Ru", "4i", 0.2882, 0, 0.8693], ["Pt", "4i", 0.1468, 0, 0.4207], ["Pt", "4i", 0.4334, 0, 0.2762]], "relaxed_in": "r²SCAN", "starting_structure": "a calculated one from the Alexandria database"}, "ground_state": {"method": "r²SCAN", "program": "dft", "energy_above_hull_meV_per_atom": 64, "magnetic_order": "none"}, "notes_on_the_results": {"notes": ["The free electrons' plasma energy is 4.92 eV (5.4 nearly perpendicular to the bc plane, 4.9 along b and 4.5 at 5° from c). The plasmon is given for light polarised in the direction in which the crystal conducts best. That polarisation's ε₁ first rises through zero at 12.62 eV, but with an ε₂ of 2.2 that is too damped to count as a plasmon. With such a loss a zero counts only if its width is under a fifth of its energy, and this one's width is 7.85 eV. That polarisation has no plasmon up to 24 eV.", "For light polarised in the direction in which the crystal conducts best, the ε₂ of the transitions between bands is already over 1 at 0.3 eV, the lowest energy that is looked at, so no onset is given.", "At 633 nm, depending on the polarisation, the reflectance runs from 68 to 75%, a contrast of 7 points.", "The absorption of a small sphere of it in water has no strong, clear peak between 0.5 and 5 eV, but rises to 66 μm² per μm³ by 5 eV. The sphere's plasmon needs ε₁ near −3.5 and a small ε₂."]}, "run_times": {"this_property": ["r²SCAN single point with independent-particle optics (7 atoms, 600 k-points, 300-point k-mesh for the optics, 129 bands, k·p interpolation between the k-points): 2.5 min on 4 vCPUs (AMD EPYC)."]}}